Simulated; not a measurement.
{"formula": "MoRu5Ga4", "space_group": "P4/mmm", "property": "relaxed structure and formation energy", "method": {"name": "r²SCAN", "program": "dft", "known_error": "On alloys and other crystals with few anions or none in our tests, it missed measured formation enthalpies by 0.05 eV per atom and volumes by 1.5% on average. Its competing phases and elements may have used any of our builds. Put on one zero, their energies agreed within 0.13 meV per atom in nine of ten, but about one magnetic run in fifty ended in another state."}, "notes": ["A learned potential took the relaxation's first steps, and DFT finished it. No distortion of lower symmetry was looked for, except any that an order of spins or orbitals brings, so the crystal may be unstable against one.", "The hull is built from a list of measured and predicted phases of these elements, in the same method. Most of those were relaxed by a learned potential and then loosely by DFT, which in a few left the potential's cell as it was.", "In our tests the cohesive energies of 22 transition metals missed by 0.4 eV per atom on average, and a compound carries its elements' errors in proportion.", "The states at the Fermi level are averaged over about 0.1 eV.", "A label such as Ru1 counts that element's sites, in the structure's order.", "The formation energy is relative to bcc Mo, hcp Ru and α-Ga.", "Our list of phases has no other structure of this formula, so none was compared."], "structure": {"cell": {"a": 3.006, "c": 15.177}, "sites": [["Mo", "1a", 0, 0, 0], ["Ru", "1d", 0.5, 0.5, 0.5], ["Ru", "2h", 0.5, 0.5, 0.1046], ["Ru", "2h", 0.5, 0.5, 0.3012], ["Ga", "2g", 0, 0, 0.2071], ["Ga", "2g", 0, 0, 0.4017]], "relaxed_in": "r²SCAN", "before_relaxation": {"source": "a calculated one from the Alexandria database", "space_group": "P4/mmm", "cell": {"a": 3.028, "c": 15.406}, "sites": [["Mo", "1a", 0, 0, 0], ["Ru", "1d", 0.5, 0.5, 0.5], ["Ru", "2h", 0.5, 0.5, 0.1051], ["Ru", "2h", 0.5, 0.5, 0.302], ["Ga", "2g", 0, 0, 0.2063], ["Ga", "2g", 0, 0, 0.4012]]}}, "values": {"formation_energy_eV_per_atom": -0.279, "energy_above_hull_meV_per_atom": 63, "cohesive_energy_eV_per_atom": 5.13, "band_gap_eV": 0.0, "states_at_fermi_level_per_eV_per_atom": 0.78, "unenhanced_sommerfeld_coefficient_mJ_per_K2_per_mol_of_atoms": 1.84, "density_g_per_cm3": 10.65, "volume_Å3_per_atom": 13.72, "magnetic_order": "none", "dimensions_of_bonding": 3, "is_polar": false, "nearest_neighbours_Å": {"Ru–Ga": 2.56, "Mo–Ru": 2.65}, "neighbours": {"Mo": "8 Ru at 2.65 Å and 4 Mo at 3.01 Å", "Ru1": "8 Ga at 2.60 Å and 6 Ru (4 at 3.01 and 2 at 3.02 Å)", "Ru2": "4 Ga at 2.63 Å, 4 Mo at 2.65 Å and 6 Ru (1 at 2.98, 4 at 3.01 and 1 at 3.17 Å)", "Ru3": "8 Ga (4 at 2.56 and 4 at 2.62 Å) and 6 Ru (1 at 2.98, 4 at 3.01 and 1 at 3.02 Å)", "Ga1": "8 Ru (4 at 2.56 and 4 at 2.63 Å) and 5 Ga (1 at 2.95 and 4 at 3.01 Å)", "Ga2": "8 Ru (4 at 2.60 and 4 at 2.62 Å) and 6 Ga (1 at 2.95, 1 at 2.98 and 4 at 3.01 Å)"}, "shortest_distances_of_other_pairs_Å": {"Mo–Ga": 3.14}, "lowest_mixture_of_other_formulas": [{"formula": "MoRu6Ga5", "space_group": "Immm", "share_of_atoms": 0.6, "formation_energy_eV_per_atom": -0.346, "structure_is_from": "Alexandria"}, {"formula": "MoRu4Ga3", "space_group": "I4/mmm", "share_of_atoms": 0.4, "formation_energy_eV_per_atom": -0.337, "structure_is_from": "Alexandria"}], "energy_above_that_mixture_meV_per_atom": 63}, "notes_on_the_results": {"notes": ["No lower state came from starting with parallel or opposed spins. The first, coarse run had moments, which died in the relaxation."]}, "run_times": {"relaxation_and_ground_state": ["The learned potential PET-MAD, first guess at the structure, which DFT may not use (10 atoms): 13 s on 4 vCPUs (AMD EPYC).", "r²SCAN single point, 10 runs: from 9 s (10 atoms, 256 k-points, light settings) to 71 s (20 atoms, 128 k-points, spin-polarised, light settings) on 4 vCPUs (AMD EPYC), summing to 4.8 min.", "r²SCAN single point (20 atoms, 128 k-points, spin-polarised, light settings): 53 s on 16 vCPUs (AMD EPYC).", "r²SCAN relaxation, 2 runs (10 atoms, 288 k-points, spin-polarised, 6 steps): 17 to 22 s each on 16 vCPUs (AMD EPYC).", "r²SCAN single point with band energies (10 atoms, 324 k-points, bands at 169 k-points): 7 s on 16 vCPUs (AMD EPYC).", "Together these used 47 vCPU-minutes."]}}